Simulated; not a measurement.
{"formula": "Li2RhAl", "space_group": "F-43m", "property": "surface energy and work function", "of": {"face": "(1 1 0)", "termination": "Li2RhAl, with Li2RhAl at 2.11 Å beneath it as cut"}, "method": {"name": "r²SCAN on a slab", "program": "dft", "known_error": "In our r²SCAN tests, work functions were 0.2 eV too low on average and up to 0.7 (37 faces of 16 crystals), and five elements' mean surface energies within 21% of measurement; compounds' are untested."}, "notes": ["The surface stress is rough: in our test on one face of a metal, it went from 0.8 to 1.9 N/m with the mesh and the thickness.", "The cut breaks 23.9 Li–Al (2.58 to 2.98 Å), 23.9 Li–Rh (2.58 to 2.98 Å), 8.0 Li–Li (2.58 Å) and 8.0 Rh–Al (2.58 Å) bonds per nm², for the two new faces together.", "The slab is bare and stoichiometric. A learned potential (PET-OMat) chose its cut and starting positions, from which r²SCAN relaxed it. A reconstruction may have been missed, and no other thickness was tried."], "values": {"surface_energy_J_per_m2": 1.18, "work_function_eV": 3.78, "tensile_surface_stress_averaged_over_directions_N_per_m": 0.0, "outer_atoms_move_out_from_slab_middle_A": {"Li": {"least": 0.09, "greatest": 0.33}, "Rh": -0.24, "Al": -0.15}}, "structure": {"cell": {"a": 5.959}, "sites": [["Li", "4a", 0, 0, 0], ["Li", "4c", 0.25, 0.25, 0.25], ["Rh", "4b", 0.5, 0.5, 0.5], ["Al", "4d", 0.75, 0.75, 0.75]], "relaxed_in": "r²SCAN", "starting_structure": "a measured one from the Crystallography Open Database", "slab": {"atoms": 28, "thickness_A": 14.7, "surface_cell": {"a": 4.21, "b": 5.96, "gamma": 90.0}}}, "ground_state": {"method": "r²SCAN", "program": "dft", "energy_above_hull_meV_per_atom": 99, "magnetic_order": "none"}, "run_times": {"this_property": ["The learned potential PET-OMat, first guess at the structure, which DFT may not use (4 atoms): 8 s on 4 vCPUs (Intel Xeon).", "The learned potential PET-OMat, screening and relaxations of candidate slabs, 3 runs (at most 112 atoms): from 28 s (1 face) to 73 s (7 faces) on 16 vCPUs (Intel Xeon), summing to 2.2 min.", "r²SCAN relaxation in a fixed cell, 4 runs (cell with vacuum): from 11 s (20 atoms, 81 k-points, 4 steps) to 43 s (40 atoms, 49 k-points, 4 steps) on 16 vCPUs, summing to 93 s.", "r²SCAN single point, 4 runs (cell with vacuum): from 9 s (20 atoms, 169 k-points) to 37 s (40 atoms, 100 k-points) on 16 vCPUs (AMD EPYC), summing to 79 s.", "r²SCAN single point, 4 runs: from 37 s (4 atoms, 3,211 k-points) to 77 s (4 atoms, 4,030 k-points) on 4 vCPUs (Intel Xeon), summing to 3.8 min.", "Together these used 96 vCPU-minutes.", "These runs were for 4 cuts of its faces together."]}}